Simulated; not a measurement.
{"series": "Capture at the levels of C_O–Sn_In in bixbyite In₂O₃", "what_changes": "the charge", "about": "These values are gathered from the members' own records, and the series may have further members that aren't given here. A pair of members is compared in the methods that have both. The methods disagree on it if two put it in opposite orders, each by more than any stated margin, and it's otherwise too close to tell if one is within that margin. Signs are counted likewise. A percentage is null where the mean size is within the margin. Agreement between methods doesn't show that they're right.", "quantities": [{"quantity": "the level above the valence band, in eV", "methods_and_checks": ["DFT, in supercells of 120 to 224 sites, with the screened hybrid HSE06, r²SCAN with 1/ε∞ of exact exchange (DD-r²SCAN), the middle-range hybrid HISS and plain r²SCAN. Each has its own band edges and its own curves, along the line between the two charges' minima. A small v is a vacancy. HSE06's levels passed their lab check, missing 55 measured ones, mostly in Si, Ge and GaN, by 0.13 eV on average (10% of the gap), while HISS's and r²SCAN's failed it. HSE06's differences within a host missed by 0.14 eV, nearly their own mean size, its only three in oxides were about 0.4 eV too shallow, and no gate oxide or silicon nitride was checked."], "members": [{"member": "(+2/+1)", "note": "It lies on site 2 of In's 2 kinds (6 O at a mean 2.19 Å in the crystal). +1 is never the stable charge. Its own record has further notes.", "HSE06": 2.34, "DD-r²SCAN": 2.93, "HISS": 2.93, "r²SCAN": 1.65}, {"member": "(+1/0)", "note": "It lies on site 1 of In's 2 kinds (6 O at a mean 2.18 Å in the crystal). +1 is never the stable charge. Its own record has further notes.", "HSE06": 2.3, "DD-r²SCAN": 2.54, "HISS": 2.72, "r²SCAN": 1.38}], "agreement": {"margin": 0.03, "all methods": {"on_each_member's_sign": {"disagree": 0}, "on_each_pair's_order": {"disagree": 0}}, "DD-r²SCAN against HSE06": {"on_each_member's_sign": {"disagree": 0}, "on_each_pair's_order": {"disagree": 0}, "mean_difference": 0.415, "mean_absolute_difference_as_percent_of_the_mean_size": 17.9, "mean_absolute_difference_in_changes_between_members_as_percent_of_their_mean_size": 875.0}, "HISS against HSE06": {"on_each_member's_sign": {"disagree": 0}, "on_each_pair's_order": {"disagree": 0}, "mean_difference": 0.505, "mean_absolute_difference_as_percent_of_the_mean_size": 21.8, "mean_absolute_difference_in_changes_between_members_as_percent_of_their_mean_size": 425.0}, "r²SCAN against HSE06": {"on_each_member's_sign": {"disagree": 0}, "on_each_pair's_order": {"disagree": 0}, "mean_difference": -0.805, "mean_absolute_difference_as_percent_of_the_mean_size": 34.7, "mean_absolute_difference_in_changes_between_members_as_percent_of_their_mean_size": 575.0}}}, {"quantity": "the mean of the two charges' relaxation energies, in eV", "methods_and_checks": ["DFT, in supercells of 120 to 224 sites, with the screened hybrid HSE06, r²SCAN with 1/ε∞ of exact exchange (DD-r²SCAN), the middle-range hybrid HISS and plain r²SCAN. Each has its own band edges and its own curves, along the line between the two charges' minima. A small v is a vacancy. These missed their lab check: 20 in HSE06, mostly in GaN, were too large by 0.17 eV on average (53% of their mean), as an offset and not a factor, though changes within a host were good to 28%."], "members": [{"member": "(+2/+1)", "note": "It lies on site 2 of In's 2 kinds (6 O at a mean 2.19 Å in the crystal). +1 is never the stable charge. Its own record has further notes. r²SCAN's rests on an extended curve.", "HSE06": 0.96, "DD-r²SCAN": 1.06, "HISS": 1.14, "r²SCAN": 0.82}, {"member": "(+1/0)", "note": "It lies on site 1 of In's 2 kinds (6 O at a mean 2.18 Å in the crystal). +1 is never the stable charge. Its own record has further notes. HSE06's, DD-r²SCAN's, HISS's and r²SCAN's rest on an extended curve.", "DD-r²SCAN": 2.58}]}, {"quantity": "the classical barrier to capturing an electron, in eV, where the level is in the gap and the curves give one under 2.5", "methods_and_checks": ["DFT, in supercells of 120 to 224 sites, with the screened hybrid HSE06, r²SCAN with 1/ε∞ of exact exchange (DD-r²SCAN), the middle-range hybrid HISS and plain r²SCAN. Each has its own band edges and its own curves, along the line between the two charges' minima. A small v is a vacancy. These missed their lab check: half of 16 in HSE06 were 0.12 to 2.3 eV where the measured activation energy is under 0.09, so a high one doesn't show that the real capture is slow."], "members": [{"member": "(+2/+1)", "note": "It lies on site 2 of In's 2 kinds (6 O at a mean 2.19 Å in the crystal). +1 is never the stable charge. Its own record has further notes.", "DD-r²SCAN": 0.06, "HISS": 0.07}, {"member": "(+1/0)", "note": "It lies on site 1 of In's 2 kinds (6 O at a mean 2.18 Å in the crystal). +1 is never the stable charge. Its own record has further notes."}]}, {"quantity": "the classical barrier to capturing a hole, in eV, where the level is in the gap and the curves give one under 2.5", "methods_and_checks": ["DFT, in supercells of 120 to 224 sites, with the screened hybrid HSE06, r²SCAN with 1/ε∞ of exact exchange (DD-r²SCAN), the middle-range hybrid HISS and plain r²SCAN. Each has its own band edges and its own curves, along the line between the two charges' minima. A small v is a vacancy. These missed their lab check: half of 16 in HSE06 were 0.12 to 2.3 eV where the measured activation energy is under 0.09, so a high one doesn't show that the real capture is slow."], "members": [{"member": "(+2/+1)", "note": "It lies on site 2 of In's 2 kinds (6 O at a mean 2.19 Å in the crystal). +1 is never the stable charge. Its own record has further notes. DD-r²SCAN's rests on an extended curve."}, {"member": "(+1/0)", "note": "It lies on site 1 of In's 2 kinds (6 O at a mean 2.18 Å in the crystal). +1 is never the stable charge. Its own record has further notes.", "r²SCAN": 0.04}]}]}